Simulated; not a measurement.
{"formula": "Mg7Si4O14(OH)2", "space_group": "C2", "property": "relaxed structure and ground state", "method": {"name": "HSEsol", "program": "dft", "in_general": "The crystal is relaxed with density functional theory in a plane-wave PAW code, using HSEsol, a hybrid of PBEsol with a quarter of exact exchange at short range, with spin. DFT starts from a learned potential's guess (PET-MAD or PET-OMat) where that lies near the starting structure, and from the starting structure too where the guess goes far. A few collinear magnetic orders are tried wherever a moment survives, and the relaxation keeps the starting symmetry unless such an order lowers it. All this is at 0 K, for perfectly ordered crystals, without zero-point energy, spin–orbit coupling, a Hubbard U or long-range dispersion forces. Here r²SCAN relaxes each crystal first and searches its magnetic orders. HSEsol then relaxes it again on a coarser k-mesh, and its energy is corrected to the usual mesh by the change that r²SCAN shows between the two. In HSE06, where we tested it, that leaves an error of about 2 meV per atom in an insulator, and up to 20 in a metal. Where both functionals give a crystal no moments and a gap of over 0.15 eV, and r²SCAN shows that the coarser mesh displaces its structure, that is corrected in the same way.", "caveats": ["HSEsol keeps HSE06's screening length, which HSE06's authors chose partly by its agreement with 13 solids' measured band gaps, and this crystal may have been among them.", "Real hydrous wadsleyite has its Mg vacancies mostly on one site, at random, with H on the O beside them. This is an ordered model of it."]}, "structure": {"cell": {"a": 10.131, "b": 11.525, "c": 5.632, "beta": 126.48}, "sites": [["Mg", "2a", 0, 0, 0], ["Mg", "2a", 0, 0.2679, 0], ["Mg", "2b", 0, -0.0084, 0.5], ["Mg", "4c", 0.2217, 0.6336, 0.9804], ["Mg", "4c", 0.2279, 0.3776, -0.051], ["H", "4c", 0.0688, 0.1689, 0.4142], ["Si", "4c", 0.1371, 0.5047, 0.3814], ["Si", "4c", 0.134, 0.7605, 0.3888], ["O", "4c", 0.0106, 0.3994, 0.2512], ["O", "4c", 0.0039, 0.8684, 0.2521], ["O", "4c", 0.0175, 0.1285, 0.7666], ["O", "4c", 0.0343, 0.6322, 0.2865], ["O", "4c", 0.2491, 0.5064, 0.2591], ["O", "4c", 0.2513, 0.5084, 0.7436], ["O", "4c", 0.2425, 0.7533, 0.2662], ["O", "4c", 0.2474, 0.7592, 0.7501]], "relaxed_in": "HSEsol", "starting_structure": "a guess, made by putting two H in place of one Mg in eight in wadsleyite from the Crystallography Open Database", "before_relaxation": {"space_group": "C2", "cell": {"a": 10.033, "b": 11.438, "c": 5.7, "beta": 124.62}, "sites": [["Mg", "2a", 0, 0, 0], ["Mg", "2a", 0, 0.245, 0], ["Mg", "2b", 0, 0, 0.5], ["Mg", "4c", 0.2203, 0.6225, 0.9703], ["Mg", "4c", 0.25, 0.3725, 0], ["H", "4c", 0.0591, 0.1629, 0.3849], ["Si", "4c", 0.1331, 0.4923, 0.3831], ["Si", "4c", 0.1331, 0.7527, 0.3831], ["O", "4c", 0.0054, 0.3827, 0.2554], ["O", "4c", 0.0054, 0.8623, 0.2554], ["O", "4c", 0.0331, 0.1225, 0.7831], ["O", "4c", 0.0331, 0.6225, 0.2831], ["O", "4c", 0.2425, 0.4951, 0.2538], ["O", "4c", 0.2425, 0.4951, 0.7312], ["O", "4c", 0.2425, 0.7499, 0.2538], ["O", "4c", 0.2425, 0.7499, 0.7312]]}}, "values": {"volume_Å3_per_atom": 9.12, "density_g_per_cm3": 3.39, "formation_energy_eV_per_atom": -2.791, "band_gap_eV": 6.48, "least_direct_gap_eV": 6.48, "magnetic_order": "none"}, "notes_on_the_results": {"notes": ["Relaxed Mg₇Si₄O₁₄(OH)₂: space group C2, 29 atoms in the primitive cell, 9.12 Å³ per atom, 3.39 g/cm³", "Neighbours: Mg1 and Mg3 have 6 O at 2.01 to 2.11 Å [MgO₆ octahedron, angles 83 to 97°]. Mg2, Mg4 and Mg5 have 6 O at 1.98 to 2.25 Å [MgO₆ octahedron, uneven bonds, angles 79 to 108°]. H has 1 O at 0.98 Å, and faces 1 O at 1.94 Å (O–H···O 169°). Si1 and Si2 have 4 O at 1.59 to 1.69 Å [SiO₄ tetrahedron, angles 102 to 114°]. O1 and O7 have 1 Si at 1.59 to 1.61 Å and 2 Mg at 1.98 to 2.03 Å. O2, O5, O6 and O8 have 1 Si at 1.63 to 1.64 Å and 3 Mg at 2.00 to 2.25 Å. O3 has 1 H at 0.98 Å and 4 Mg at 2.06 to 2.15 Å. O4 has 2 Si at 1.69 Å (121° apart) and 1 Mg at 2.09 Å. The shortest Mg–Mg distance is 2.79 Å, Si–Si 2.95 Å and Mg–Si 3.12 Å.", "DFT ends in this structure both from the starting structure and from a learned potential's guess. Those two relaxations were in r²SCAN, from whose result HSEsol went on.", "Formation energy: −2.791 eV per atom, from hcp Mg (space group P6_3/mmc), H₂ molecules, Si (space group Fd-3m) and O₂ molecules.", "Magnetism: no moments.", "r²SCAN had relaxed the crystal to 9.30 Å³ per atom.", "Band gap (HSEsol): 6.48 eV, direct, at Γ. On this structure r²SCAN's gap is 5.52 eV, and direct."]}, "run_times": {"this_calculation": ["The learned potential PET-MAD, first guess at the structure, which DFT may not use (29 atoms): 25 s on 4 vCPUs (AMD EPYC).", "r²SCAN single point, 4 runs (29 atoms): from 9 s (36 k-points, spin-polarised) to 24 s (168 k-points) on 16 vCPUs, summing to 70 s.", "r²SCAN single point (29 atoms, 12 k-points): 8 s on 4 vCPUs (Intel Xeon).", "r²SCAN relaxation, 2 runs (29 atoms): 8 s (36 k-points, 4 steps) and 11 s (24 k-points, 6 steps) on 16 vCPUs (AMD EPYC).", "HSEsol relaxation (29 atoms, 12 k-points, 5 steps): 3.1 min on 16 vCPUs (Intel Xeon).", "r²SCAN single point with band energies, 2 runs (29 atoms, 36 k-points): 7 s (bands at 24 k-points) and 10 s (bands at 64 k-points) on 16 vCPUs (AMD EPYC).", "HSEsol single point with band energies (29 atoms, 24 k-points, bands at 1 k-point): 50 s on 16 vCPUs (AMD EPYC).", "Together these used 93 vCPU-minutes."]}}